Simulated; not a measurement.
{"formula": "CsYSeS", "space_group": "P-3m1", "property": "refractive index and optical absorption", "method": {"name": "r²SCAN+rVV10 by independent particles, moved to HSE06's gap, without excitons, local fields, phonons or spin–orbit coupling", "program": "dft", "known_error": "In our tests on 54 crystals with direct gaps over 1.2 eV, it missed the refractive index measured below the gap by 3% on average, while Abbe numbers were about a quarter too high, and absorption near the edge was often only half the measured."}, "notes": ["The onsets share the error of HSE06's gap. In our tests on 150 semiconductors to which it gave 1 to 4 eV, HSE06 missed the measured gap by 0.3 eV on average, and was up to about 1 eV too narrow in ionic ones.", "The remaining notes are on the crystal's structure and ground state.", "The gap in r²SCAN+rVV10 is typically 20 to 30% too narrow, by our tests."], "caution": "Some of these results are doubtful; see the notes after them.", "structure": {"cell": {"a": 4.135, "c": 16.308}, "sites": [["Cs", "2d", "1/3", "2/3", 0.2428], ["Y", "1a", 0, 0, 0], ["Y", "1b", 0, 0, 0.5], ["Se", "2d", "1/3", "2/3", 0.5973], ["S", "2d", "1/3", "2/3", 0.9117]], "relaxed_in": "r²SCAN+rVV10", "starting_structure": "a calculated one from the Open Quantum Materials Database"}, "values": {"refractive_index_at_long_wavelengths": 2.22, "electronic_permittivity": 4.93, "refractive_index_at_589_nm": 2.34, "refractive_index_at_589_nm_by_polarisation": {"across c": 2.36, "along c": 2.29}, "birefringence_at_long_wavelengths": 0.049, "birefringence_at_589_nm": 0.066, "abbe_number": 13, "onset_of_direct_absorption_at_1_per_μm_eV": 3.42, "onset_above_band_gap_eV": 0.86, "onset_of_direct_absorption_at_10_per_μm_eV": 3.66, "direct_absorption_at_589_nm_per_μm": 0, "efficiency_of_an_ideal_solar_cell_0.5_μm_thick_by_direct_absorption_percent": 1.1}, "ground_state": {"method": "r²SCAN+rVV10", "program": "dft", "energy_above_hull_meV_per_atom": 4, "magnetic_order": "none"}, "notes_on_the_results": {"notes": ["Every transition is moved up by 0.58 eV, which makes the least direct gap 3.41 eV, as in HSE06. The band gap in HSE06 is 2.56 eV, and without phonons nothing is absorbed between the two.", "The transition across r²SCAN+rVV10's least direct gap, at M, is allowed: its Kane energy 2|p|²/m is 1.02 eV, as a mean over polarisations (1.5 across c and 0.00 along c).", "Some polarisation reaches 1 per μm at 3.41 eV, and at 3.60 eV all of them do, a spread of 0.19 eV. By axis, it is first reached at 3.41 eV across c and 3.60 eV along c.", "Up to 10 eV, the mean ε₂, smoothed by 0.1 eV, has peaks of 5.0 at 4.5 eV and 7.9 at 7.3 eV.", "Sunlight (AM1.5G) offers 5.5 mA/cm² above the band gap of 2.56 eV, of which a film 500 nm thick on a mirror, with no reflection at its front, absorbs 0.6 by direct transitions. With only the radiative loss of a perfect absorber with that gap, a film's efficiency would be 1.1%. With so indirect a gap a real film also absorbs with a phonon's help, as silicon does, and could be far more efficient.", "Spin–orbit coupling, which is left out, narrows the least direct gap by 0.10 eV, and may move the onsets by as much."]}, "run_times": {"this_property": ["HSE06 single point (8 atoms, 72 k-points): 26 s on 16 vCPUs (Intel Xeon).", "r²SCAN+rVV10 single point with independent-particle optics (8 atoms, 98 k-points, 95 bands, k·p interpolation between the k-points): 58 s on 4 vCPUs (Intel Xeon).", "r²SCAN+rVV10 single point with independent-particle optics (8 atoms, 98 k-points, 1 k-point for the optics, 29 empty bands): 17 s on 4 vCPUs (Intel Xeon).", "Together these used 12 vCPU-minutes."]}}